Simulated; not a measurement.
{"formula": "Sr4BiSbO", "space_group": "I4mm", "property": "second-order optical susceptibility", "method": {"name": "r²SCAN perturbation theory to third order, for the electrons at low frequency with the ions held, on the structure from r²SCAN+rVV10", "program": "The DFT code, with our own scripts for the figures over directions", "known_error": "In our tests on CdTe, ZnGeP₂, GaAs and ZnO, whose gaps in r²SCAN are under 1.5 eV, the largest entries were 1.2, 1.2, 1.35 and 3.2 times those measured with infrared light (ZnO's by Zu et al., arXiv:2304.14532), and a smaller entry was far rougher."}, "notes": ["The response has local fields but no excitons, and keeps r²SCAN's own gap, which is about 1.3 eV on its k-mesh, though a mesh can miss the band edges.", "d is half of χ⁽²⁾, in Voigt's notation with x, y and z along a, b and c. Symmetry, and Kleinman's at low frequency, gives the entries that aren't listed, and all change sign in the inverted crystal.", "A powder's d is Kurtz and Perry's root mean square over orientations, which ignores phase matching. The largest d is a size, without its sign.", "If spin–orbit coupling, which this response leaves out, makes the real gap narrower than r²SCAN's is without it, the electrons' response is probably larger.", "Where a cation has a lone pair, as Pb, Bi and Sn can, r²SCAN can greatly overstate the polar distortion, as it did in PbTiO₃ and Sn₂P₂S₆.", "The tests that give the known error had no compound of Bi.", "The remaining notes are on the crystal's structure and ground state.", "Without spin–orbit coupling, the gap in r²SCAN+rVV10 of a compound of Pb, Bi or Po can be far wider than the real one, as it is in PbTe and Bi₂Te₃.", "With spin–orbit coupling a gap in r²SCAN+rVV10 is usually too narrow, so it needn't be nearer the real one than the gap without."], "structure": {"cell": {"a": 4.967, "c": 17.503}, "sites": [["Sr", "2a", 0, 0, 0], ["Sr", "2a", 0, 0, 0.3391], ["Sr", "4b", 0, 0.5, 0.1612], ["Bi", "2a", 0, 0, 0.8021], ["Sb", "2a", 0, 0, 0.5263], ["O", "2a", 0, 0, 0.1493]], "relaxed_in": "r²SCAN+rVV10", "starting_structure": "a calculated one, made by putting other elements into a structure from the Materials Project or the Crystallography Open Database and relaxing it with the learned potential PET-OMat"}, "values": {"powder_d_pm_per_V": 7.48, "largest_d_with_pump_and_harmonic_polarised_alike_pm_per_V": 9.76, "light_polarised_for_that_d": "along c", "d_pm_per_V": {"d33": 9.76, "d31": -7.72}, "refractive_indices_for_light_polarised": {"across c": 2.789, "along c": 2.696}, "miller_ratio_pm_per_V": 0.026}, "ground_state": {"method": "r²SCAN+rVV10", "program": "dft", "energy_above_hull_meV_per_atom": 0, "magnetic_order": "none"}, "notes_on_the_results": {"notes": ["Miller's ratio is the powder's d over the cube of the mean linear susceptibility. The run bounds its own numerical error at 0.01 pm/V in an entry of d."]}, "run_times": {"this_property": ["r²SCAN DFPT Raman tensors and χ⁽²⁾ with their ground state (7 atoms, 5×5×5 k-mesh, 12×12×12 k-mesh for the density and further k-points of its own for the field's response): 7.5 min on 16 vCPUs (AMD EPYC)."]}}